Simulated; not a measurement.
{"pair": "H–N", "atomic_numbers": [1, 7], "series": ["Short-range repulsion between H and another atom", "Short-range repulsion between N and another atom"], "about": "The energy of two neutral atoms as they're pushed together, over that of the separate atoms in the same method. It sets how an ion scatters and slows in plasma etching, sputtering and implantation. Each value is that of the lowest electronic state found with the nuclei at rest. A real collision can be too fast to stay in that state, and can eject electrons, and in a solid the neighbours change the last few eV.", "method": "All-electron calculations in PySCF, spin-unrestricted, with scalar relativity (spin-free X2C), Gaussian nuclei, density fitting and no spin–orbit coupling. The basis is Dyall's uncontracted all-electron triple-zeta one, to which we added even-tempered diffuse functions, and d and f functions in its gaps. It has no counterpoise correction. Of the functionals, r²SCAN is the main one, and only ωB97M-V has a term for dispersion.", "search": "At each distance r²SCAN searched the spins and the numbers of filled σ, π, δ and φ orbitals, in the like double-zeta basis, with real orbitals and the symmetry C2v. It moved one electron at a time, tried the neighbouring distances' configurations and orbitals, and tried opposite spins on the two atoms. The other methods ranked up to twelve of its configurations within 2 eV of its lowest, in that basis. Its own lowest few and each of theirs were then run in the triple-zeta basis, where each method gives its lowest. They all start from r²SCAN's orbitals, so they can miss a state that it puts higher or lacks, as where Hartree–Fock would part the two spins further, or slide into another of the same symmetry. No solution's stability was tested, so one may be a saddle point, and too high. For each free atom, up to eight within 2 eV were run in every method. A d-block atom was also run from every high-spin filling of its s and d orbitals, and of their hybrids. Under about 100 eV, Hartree–Fock then made a like search of its own for the pair, and gives the lower of its two results. MP2 and CCSD(T) weren't run on that search's states.", "correlated_methods": "CCSD(T) is unrestricted MP2 in the triple-zeta basis, plus the difference between CCSD(T) and MP2 in the double-zeta one, without its highest empty orbitals. For the pair it's the lowest over the configurations that are lowest in r²SCAN, ωB97M-V or MP2. A run with an amplitude over 0.6 has broken down, and isn't counted, for the pair or for an atom. CCSD(T) also needs the same Hartree–Fock determinant in both bases. So under 100 eV it isn't given where a jump in the difference between their MP2 correlation energies suggests otherwise, as at about 0.2% of points. MP2 and CCSD(T) correlate all 8 electrons.", "formulas": "ZBL, Kr–C and Molière aren't calculations of this pair. They're the general screened Coulomb formulas that simulators of sputtering and implantation use, with the last two on Firsov's screening length, as in SDTrimSP's manual (Mutzke et al., report IPP 2019-02).", "numerical_checks": "A sample of 89 pairs was searched again, about twice as widely. Atoms with open d shells are the hardest to search, and there is one such atom in 39 of those pairs, and two in 14. Of the sample's 1845 distances, the second search was over 0.05 eV lower at 5 (at worst by 0.08 eV, for Mg–La at 2.2 Å, or 4% of its energy of 2.11 eV), and the first at 4 (at worst by 0.12 eV, for Br–Zr at 2 Å, or 7.1% of its energy of -1.67 eV). At 24 test geometries of 12 pairs, a much finer grid, exact integrals on the same density, and dropping fewer nearly dependent functions each moved r²SCAN's repulsion by at most 0.004 eV, and at most 0.7%.", "lab_check": "This sort of pair hasn't been checked against measurements, which we have only for pairs of noble gases. Pairs of noble gases missed our check against 26 curves of 14 pairs, which were fitted to the scattering of fast beams between 1954 and 1974, and mostly come from one review (Leonas, Sov. Phys. Usp. 15, 266 (1973)). At the middles of those curves, from 0.4 to 78 eV, r²SCAN's closest approach is off by a mean 5.4% (the mark was 5%, the signed mean is +3.7% and the worst 13%), CCSD(T)'s by 5.4% and the ZBL formula's by 9.7%. In its changes between pairs, of a mean 0.61 Å, r²SCAN is off by 21% (the mark was a third), with the right sign in 219 of the 222 over 0.1 Å.", "free_atoms_in_r²SCAN": {"H": {"spin": 1, "highest_filled_level_eV": -8.03}, "N": {"spin": 3, "highest_filled_level_eV": -8.89}}, "energies_eV": [{"distance_Å": 0.05, "r²SCAN": 1540.0, "LDA": 1541.0, "PBE0": 1540.1, "ωB97M-V": 1539.7, "Hartree–Fock": 1541.7, "MP2": 1540.3, "CCSD(T)": 1540.3, "ZBL": 1506.5, "Kr–C": 1588.1, "Molière": 1516.9}, {"distance_Å": 0.07, "r²SCAN": 1000.3, "LDA": 1000.8, "PBE0": 1000.4, "ωB97M-V": 1000.0, "Hartree–Fock": 1002.0, "MP2": 1000.5, "CCSD(T)": 1000.5, "ZBL": 971.8, "Kr–C": 1038.6, "Molière": 988.4}, {"distance_Å": 0.1, "r²SCAN": 616.3, "LDA": 616.5, "PBE0": 616.5, "ωB97M-V": 616.2, "Hartree–Fock": 618.2, "MP2": 616.7, "CCSD(T)": 616.7, "ZBL": 590.6, "Kr–C": 641.5, "Molière": 610.2}, {"distance_Å": 0.125, "r²SCAN": 447.7, "LDA": 447.6, "PBE0": 447.8, "ωB97M-V": 447.7, "Hartree–Fock": 449.6, "MP2": 448.1, "CCSD(T)": 448.1, "ZBL": 423.5, "Kr–C": 465.1, "Molière": 443.1}, {"distance_Å": 0.15, "r²SCAN": 340.3, "LDA": 340.0, "PBE0": 340.4, "ωB97M-V": 340.3, "Hartree–Fock": 342.3, "MP2": 340.8, "CCSD(T)": 340.8, "ZBL": 318.2, "Kr–C": 353.0, "Molière": 336.8}, {"distance_Å": 0.2, "r²SCAN": 212.6, "LDA": 212.2, "PBE0": 212.7, "ωB97M-V": 212.6, "Hartree–Fock": 214.5, "MP2": 213.1, "CCSD(T)": 213.1, "ZBL": 196.6, "Kr–C": 222.4, "Molière": 212.7}, {"distance_Å": 0.25, "r²SCAN": 140.1, "LDA": 139.8, "PBE0": 140.2, "ωB97M-V": 140.2, "Hartree–Fock": 141.9, "MP2": 140.6, "CCSD(T)": 140.6, "ZBL": 131.3, "Kr–C": 151.6, "Molière": 145.3}, {"distance_Å": 0.3, "r²SCAN": 94.63, "LDA": 94.4, "PBE0": 94.72, "ωB97M-V": 94.62, "Hartree–Fock": 96.28, "MP2": 95.02, "CCSD(T)": 95.03, "ZBL": 92.16, "Kr–C": 108.8, "Molière": 104.5}, {"distance_Å": 0.35, "r²SCAN": 64.51, "LDA": 64.34, "PBE0": 64.58, "ωB97M-V": 64.47, "Hartree–Fock": 66.03, "MP2": 64.85, "CCSD(T)": 64.86, "ZBL": 67.07, "Kr–C": 81.08, "Molière": 78.22}, {"distance_Å": 0.4, "r²SCAN": 43.97, "LDA": 43.83, "PBE0": 44.03, "ωB97M-V": 43.91, "Hartree–Fock": 45.38, "MP2": 44.27, "CCSD(T)": 44.27, "ZBL": 50.16, "Kr–C": 62.11, "Molière": 60.32}, {"distance_Å": 0.45, "r²SCAN": 29.7, "LDA": 29.57, "PBE0": 29.74, "ωB97M-V": 29.63, "Hartree–Fock": 31.04, "MP2": 29.96, "CCSD(T)": 29.97, "ZBL": 38.33, "Kr–C": 48.6, "Molière": 47.65}, {"distance_Å": 0.5, "r²SCAN": 19.66, "LDA": 19.52, "PBE0": 19.68, "ωB97M-V": 19.58, "Hartree–Fock": 20.95, "MP2": 19.9, "CCSD(T)": 19.9, "ZBL": 29.83, "Kr–C": 38.69, "Molière": 38.39}, {"distance_Å": 0.6, "r²SCAN": 7.458, "LDA": 7.271, "PBE0": 7.457, "ωB97M-V": 7.384, "Hartree–Fock": 8.705, "MP2": 7.685, "CCSD(T)": 7.672, "ZBL": 18.86, "Kr–C": 25.5, "Molière": 26.09}, {"distance_Å": 0.7, "r²SCAN": 1.27, "LDA": 1.017, "PBE0": 1.248, "ωB97M-V": 1.203, "Hartree–Fock": 2.519, "MP2": 1.493, "CCSD(T)": 1.465, "ZBL": 12.48, "Kr–C": 17.5, "Molière": 18.56}, {"distance_Å": 0.8, "r²SCAN": -1.783, "LDA": -2.108, "PBE0": -1.819, "ωB97M-V": -1.843, "Hartree–Fock": -0.501, "MP2": -1.552, "CCSD(T)": -1.6, "ZBL": 8.553, "Kr–C": 12.38, "Molière": 13.65}, {"distance_Å": 0.9, "r²SCAN": -3.157, "LDA": -3.549, "PBE0": -3.199, "ωB97M-V": -3.209, "Hartree–Fock": -1.82, "MP2": -2.906, "CCSD(T)": -2.978, "ZBL": 6.031, "Kr–C": 8.968, "Molière": 10.27}], "closest_approach": {"about": "The turning point of a head-on collision with that energy in the centre-of-mass frame, by interpolating each method's energies.", "values": [{"energy_eV": 1, "distance_Å": {"r²SCAN": 0.707, "LDA": 0.7, "PBE0": 0.706, "ωB97M-V": 0.705, "Hartree–Fock": 0.741, "MP2": 0.712, "CCSD(T)": 0.711, "ZBL": 1.525, "Kr–C": 1.767, "Molière": 1.919}, "formulas'_errors_in_%_of_r²SCAN's_distance": {"ZBL": 115.8, "Kr–C": 150.1, "Molière": 171.7}, "of_the_methods_but_Hartree–Fock": {"spread_in_%_of_r²SCAN's_distance": 1.7, "against_ZBL": "all stop the atoms closer together"}}, {"energy_eV": 3, "distance_Å": {"r²SCAN": 0.664, "LDA": 0.66, "PBE0": 0.664, "ωB97M-V": 0.663, "Hartree–Fock": 0.689, "MP2": 0.668, "CCSD(T)": 0.668, "ZBL": 1.121, "Kr–C": 1.292, "Molière": 1.403}, "formulas'_errors_in_%_of_r²SCAN's_distance": {"ZBL": 68.8, "Kr–C": 94.5, "Molière": 111.3}, "of_the_methods_but_Hartree–Fock": {"spread_in_%_of_r²SCAN's_distance": 1.2, "against_ZBL": "all stop the atoms closer together"}}, {"energy_eV": 10, "distance_Å": {"r²SCAN": 0.573, "LDA": 0.571, "PBE0": 0.573, "ωB97M-V": 0.572, "Hartree–Fock": 0.585, "MP2": 0.575, "CCSD(T)": 0.575, "ZBL": 0.758, "Kr–C": 0.865, "Molière": 0.91}, "formulas'_errors_in_%_of_r²SCAN's_distance": {"ZBL": 32.3, "Kr–C": 51.1, "Molière": 58.9}, "of_the_methods_but_Hartree–Fock": {"spread_in_%_of_r²SCAN's_distance": 0.7, "against_ZBL": "all stop the atoms closer together"}}, {"energy_eV": 30, "distance_Å": {"r²SCAN": 0.4487, "LDA": 0.4482, "PBE0": 0.4489, "ωB97M-V": 0.4484, "Hartree–Fock": 0.4544, "MP2": 0.4499, "CCSD(T)": 0.4499, "ZBL": 0.4988, "Kr–C": 0.56, "Molière": 0.562}, "formulas'_errors_in_%_of_r²SCAN's_distance": {"ZBL": 11.2, "Kr–C": 24.7, "Molière": 25.3}, "of_the_methods_but_Hartree–Fock": {"spread_in_%_of_r²SCAN's_distance": 0.4, "against_ZBL": "all stop the atoms closer together"}}, {"energy_eV": 100, "distance_Å": {"r²SCAN": 0.2929, "LDA": 0.2925, "PBE0": 0.293, "ωB97M-V": 0.2928, "Hartree–Fock": 0.295, "MP2": 0.2934, "CCSD(T)": 0.2934, "ZBL": 0.2879, "Kr–C": 0.3138, "Molière": 0.3073}, "formulas'_errors_in_%_of_r²SCAN's_distance": {"ZBL": -1.7, "Kr–C": 7.2, "Molière": 4.9}, "of_the_methods_but_Hartree–Fock": {"spread_in_%_of_r²SCAN's_distance": 0.3, "against_ZBL": "all stop the atoms farther apart"}}, {"energy_eV": 300, "distance_Å": {"r²SCAN": 0.1625, "LDA": 0.1624, "PBE0": 0.1625, "ωB97M-V": 0.1625, "Hartree–Fock": 0.1632, "MP2": 0.1627, "CCSD(T)": 0.1627, "ZBL": 0.1556, "Kr–C": 0.1664, "Molière": 0.1616}, "formulas'_errors_in_%_of_r²SCAN's_distance": {"ZBL": -4.3, "Kr–C": 2.4, "Molière": -0.6}, "of_the_methods_but_Hartree–Fock": {"spread_in_%_of_r²SCAN's_distance": 0.2, "against_ZBL": "all stop the atoms farther apart"}}, {"energy_eV": 1000, "distance_Å": {"r²SCAN": 0.07, "LDA": 0.07, "PBE0": 0.07, "ωB97M-V": 0.07, "Hartree–Fock": 0.0701, "MP2": 0.07, "CCSD(T)": 0.07, "ZBL": 0.0685, "Kr–C": 0.0721, "Molière": 0.0694}, "formulas'_errors_in_%_of_r²SCAN's_distance": {"ZBL": -2.1, "Kr–C": 2.9, "Molière": -0.9}, "of_the_methods_but_Hartree–Fock": {"spread_in_%_of_r²SCAN's_distance": 0.1, "against_ZBL": "all stop the atoms farther apart"}}]}, "momentum_transfer_cross_section": {"about": "The classical scattering integral of 1 − cos θ over the impact area, at that energy in the centre-of-mass frame, by our own quadrature. A calculated curve counts only where it's positive, so the pair's attraction is left out. The nuclear stopping is the energy that the moving atom loses to one at rest, integrated over the impact area, and so is that area times half its loss in a head-on collision. It's for the elements' mean masses, and leaves out electronic stopping.", "values": [{"energy_eV": 100, "area_Å²": {"r²SCAN": 0.379, "LDA": 0.378, "PBE0": 0.379, "ωB97M-V": 0.379, "Hartree–Fock": 0.385, "MP2": 0.38, "CCSD(T)": 0.38, "ZBL": 0.396, "Kr–C": 0.485, "Molière": 0.476}, "formulas'_errors_in_%_of_r²SCAN's_area": {"ZBL": 4.5, "Kr–C": 27.9, "Molière": 25.7}, "nuclear_stopping": {"H on N": {"energy_in_the_laboratory_eV": 107, "eV_Å²": {"r²SCAN": 5.09, "ZBL": 5.32}}, "N on H": {"energy_in_the_laboratory_eV": 1490, "eV_Å²": {"r²SCAN": 70.7, "ZBL": 73.9}}}}, {"energy_eV": 300, "area_Å²": {"r²SCAN": 0.142, "LDA": 0.142, "PBE0": 0.142, "ωB97M-V": 0.142, "Hartree–Fock": 0.144, "MP2": 0.143, "CCSD(T)": 0.143, "ZBL": 0.132, "Kr–C": 0.154, "Molière": 0.148}, "formulas'_errors_in_%_of_r²SCAN's_area": {"ZBL": -7.4, "Kr–C": 8.5, "Molière": 3.7}, "nuclear_stopping": {"H on N": {"energy_in_the_laboratory_eV": 322, "eV_Å²": {"r²SCAN": 5.73, "ZBL": 5.31}}, "N on H": {"energy_in_the_laboratory_eV": 4469, "eV_Å²": {"r²SCAN": 79.6, "ZBL": 73.7}}}}, {"energy_eV": 1000, "area_Å²": {"r²SCAN": 0.0333, "LDA": 0.0333, "PBE0": 0.0333, "ωB97M-V": 0.0333, "Hartree–Fock": 0.0335, "MP2": 0.0334, "CCSD(T)": 0.0334, "ZBL": 0.031, "Kr–C": 0.0351, "Molière": 0.033}, "formulas'_errors_in_%_of_r²SCAN's_area": {"ZBL": -7.1, "Kr–C": 5.4, "Molière": -1.1}, "nuclear_stopping": {"H on N": {"energy_in_the_laboratory_eV": 1072, "eV_Å²": {"r²SCAN": 4.47, "ZBL": 4.16}}, "N on H": {"energy_in_the_laboratory_eV": 14896, "eV_Å²": {"r²SCAN": 62.2, "ZBL": 57.8}}}}]}, "electronic_states": {"about": "In r²SCAN. The screening is the energy as a share of the bare nuclei's repulsion. The spin is the excess of electrons with one spin over those with the other, or 2S. Where S² is well over S(S + 1), the determinant mixes several spin states, and its spin needn't be the true ground state's. Other methods' spins are given where their lowest configuration's differs. A dipole is positive if the second atom's end is. The next configuration's energy is over the lowest's, and is given only where one that was run lies within 1 eV. It has to differ in its numbers of σ, π, δ or φ electrons, or of doubly filled orbitals.", "values": [{"distance_Å": 0.05, "screening": 0.764, "electrons": "6 σ, 2 π", "spin": 2, "S²": 2.01, "highest_filled_level_eV": -8.5, "dipole_D": -0.07, "next_configuration_eV": 0.56, "starts_tried": 7}, {"distance_Å": 0.07, "screening": 0.695, "electrons": "6 σ, 2 π", "spin": 2, "S²": 2.01, "highest_filled_level_eV": -8.94, "dipole_D": -0.14, "starts_tried": 8}, {"distance_Å": 0.1, "screening": 0.611, "electrons": "6 σ, 2 π", "spin": 2, "S²": 2.01, "highest_filled_level_eV": -9.67, "dipole_D": -0.31, "starts_tried": 8}, {"distance_Å": 0.125, "screening": 0.555, "electrons": "6 σ, 2 π", "spin": 2, "S²": 2.01, "highest_filled_level_eV": -10.19, "dipole_D": -0.46, "starts_tried": 7}, {"distance_Å": 0.15, "screening": 0.506, "electrons": "6 σ, 2 π", "spin": 2, "S²": 2.01, "highest_filled_level_eV": -10.51, "dipole_D": -0.62, "starts_tried": 7}, {"distance_Å": 0.2, "screening": 0.422, "electrons": "6 σ, 2 π", "spin": 2, "S²": 2.01, "highest_filled_level_eV": -10.19, "dipole_D": -0.91, "starts_tried": 7}, {"distance_Å": 0.25, "screening": 0.348, "electrons": "6 σ, 2 π", "spin": 2, "S²": 2.01, "highest_filled_level_eV": -9.83, "dipole_D": -1.14, "starts_tried": 7}, {"distance_Å": 0.3, "screening": 0.282, "electrons": "6 σ, 2 π", "spin": 2, "S²": 2.01, "highest_filled_level_eV": -9.58, "dipole_D": -1.3, "starts_tried": 7}, {"distance_Å": 0.35, "screening": 0.224, "electrons": "6 σ, 2 π", "spin": 2, "S²": 2.01, "highest_filled_level_eV": -9.41, "dipole_D": -1.42, "starts_tried": 7}, {"distance_Å": 0.4, "screening": 0.174, "electrons": "6 σ, 2 π", "spin": 2, "S²": 2.01, "highest_filled_level_eV": -9.28, "dipole_D": -1.5, "starts_tried": 7}, {"distance_Å": 0.45, "screening": 0.133, "electrons": "6 σ, 2 π", "spin": 2, "S²": 2.01, "highest_filled_level_eV": -9.17, "dipole_D": -1.56, "starts_tried": 7}, {"distance_Å": 0.5, "screening": 0.0975, "electrons": "6 σ, 2 π", "spin": 2, "S²": 2.01, "highest_filled_level_eV": -9.08, "dipole_D": -1.6, "starts_tried": 7}, {"distance_Å": 0.6, "screening": 0.0444, "electrons": "6 σ, 2 π", "spin": 2, "S²": 2.01, "highest_filled_level_eV": -8.92, "dipole_D": -1.65, "starts_tried": 7}, {"distance_Å": 0.7, "screening": 0.00882, "electrons": "6 σ, 2 π", "spin": 2, "S²": 2.01, "highest_filled_level_eV": -8.79, "dipole_D": -1.66, "starts_tried": 7}, {"distance_Å": 0.8, "screening": -0.0142, "electrons": "6 σ, 2 π", "spin": 2, "S²": 2.01, "highest_filled_level_eV": -8.67, "dipole_D": -1.64, "starts_tried": 7}, {"distance_Å": 0.9, "screening": -0.0282, "electrons": "6 σ, 2 π", "spin": 2, "S²": 2.01, "highest_filled_level_eV": -8.59, "dipole_D": -1.61, "starts_tried": 7}]}, "convergence_with_the_basis": [{"distance_Å": 0.05, "r²SCAN_eV": {"double_zeta": 1540.4, "triple_zeta": 1540.0, "quadruple_zeta": 1540.0}, "triple_over_quadruple_in_%": 0.0}, {"distance_Å": 0.15, "r²SCAN_eV": {"double_zeta": 340.6, "triple_zeta": 340.3, "quadruple_zeta": 340.3}, "triple_over_quadruple_in_%": 0.0}, {"distance_Å": 0.45, "r²SCAN_eV": {"double_zeta": 29.94, "triple_zeta": 29.7, "quadruple_zeta": 29.66}, "triple_over_quadruple_in_%": 0.1}, {"distance_Å": 0.7, "r²SCAN_eV": {"double_zeta": 1.414, "triple_zeta": 1.27, "quadruple_zeta": 1.246}, "triple_over_quadruple_in_%": 2.0}], "against_VASP": {"about": "How close VASP's PAW files can come. These are other runs than those above: r²SCAN without spin and with Fermi smearing of 0.3 eV, for the pair and its atoms, so that both codes treat spin and occupations alike. The values are free energies. VASP had its PBE-made files, a cubic box of 11 Å and the stated cutoff. Its error is against PySCF with all electrons, and includes those of its frozen cores, its overlapping spheres, its cutoff and its box, and that of PySCF's basis. The box's reached 3.5% in tests with Cs, at 3 eV. VASP's error is given as a percentage only where the all-electron repulsion is over 3 eV. A null is a run that didn't converge or finish, as VASP's may not where its spheres overlap far.", "values": [{"distance_Å": 0.2, "all_electrons_eV": 210.6, "VASP_eV": {"H and N at 400 eV": 213.9, "H_h_GW and N_h_GW at 900 eV": 211.3}, "error_in_%": {"H and N at 400 eV": 1.5, "H_h_GW and N_h_GW at 900 eV": 0.3}}, {"distance_Å": 0.25, "all_electrons_eV": 138.1, "VASP_eV": {"H and N at 400 eV": 144.0, "H_h_GW and N_h_GW at 900 eV": 140.7}, "error_in_%": {"H and N at 400 eV": 4.3, "H_h_GW and N_h_GW at 900 eV": 1.9}}, {"distance_Å": 0.3, "all_electrons_eV": 92.56, "VASP_eV": {"H and N at 400 eV": 98.74, "H_h_GW and N_h_GW at 900 eV": 95.09}, "error_in_%": {"H and N at 400 eV": 6.7, "H_h_GW and N_h_GW at 900 eV": 2.7}}, {"distance_Å": 0.35, "all_electrons_eV": 62.41, "VASP_eV": {"H and N at 400 eV": 67.87, "H_h_GW and N_h_GW at 900 eV": 64.34}, "error_in_%": {"H and N at 400 eV": 8.7, "H_h_GW and N_h_GW at 900 eV": 3.1}}, {"distance_Å": 0.4, "all_electrons_eV": 41.84, "VASP_eV": {"H and N at 400 eV": 46.17, "H_h_GW and N_h_GW at 900 eV": 43.06}, "error_in_%": {"H and N at 400 eV": 10.3, "H_h_GW and N_h_GW at 900 eV": 2.9}}, {"distance_Å": 0.45, "all_electrons_eV": 27.55, "VASP_eV": {"H and N at 400 eV": 30.72, "H_h_GW and N_h_GW at 900 eV": 28.2}, "error_in_%": {"H and N at 400 eV": 11.5, "H_h_GW and N_h_GW at 900 eV": 2.3}}, {"distance_Å": 0.5, "all_electrons_eV": 17.49, "VASP_eV": {"H and N at 400 eV": 19.68, "H_h_GW and N_h_GW at 900 eV": 17.77}, "error_in_%": {"H and N at 400 eV": 12.5, "H_h_GW and N_h_GW at 900 eV": 1.6}}, {"distance_Å": 0.6, "all_electrons_eV": 5.267, "VASP_eV": {"H and N at 400 eV": 6.17, "H_h_GW and N_h_GW at 900 eV": 5.27}, "error_in_%": {"H and N at 400 eV": 17.1, "H_h_GW and N_h_GW at 900 eV": 0.0}}, {"distance_Å": 0.7, "all_electrons_eV": -0.944, "VASP_eV": {"H and N at 400 eV": -0.602, "H_h_GW and N_h_GW at 900 eV": -0.961}}, {"distance_Å": 0.8, "all_electrons_eV": -4.017, "VASP_eV": {"H and N at 400 eV": -3.884, "H_h_GW and N_h_GW at 900 eV": -4.024}}, {"distance_Å": 0.9, "all_electrons_eV": -5.405, "VASP_eV": {"H and N at 400 eV": -5.342, "H_h_GW and N_h_GW at 900 eV": -5.407}}, {"distance_Å": 1.0, "all_electrons_eV": -5.878, "VASP_eV": {"H and N at 400 eV": -5.844, "H_h_GW and N_h_GW at 900 eV": -5.877}}, {"distance_Å": 1.1, "all_electrons_eV": -5.855, "VASP_eV": {"H and N at 400 eV": -5.84, "H_h_GW and N_h_GW at 900 eV": -5.854}}]}, "run_times": ["a free atom's levels in PySCF, in r²SCAN and then Hartree–Fock, to choose its frozen core, 2 runs (1 atoms): 2 s each on 16 vCPUs (AMD EPYC).", "all-electron runs of a free atom in PySCF: a search of its configurations in r²SCAN, and then LDA, PBE0, ωB97M-V, Hartree–Fock, MP2 and CCSD(T), 2 runs (1 atoms): 9 s each on 16 vCPUs (AMD EPYC).", "all-electron runs of the pair at each distance in PySCF: a search of its configurations in r²SCAN, and then LDA, PBE0, ωB97M-V, Hartree–Fock, MP2 and CCSD(T) (2 atoms): 78 s on 16 vCPUs (AMD EPYC).", "a search of the pair's configurations, in all-electron Hartree–Fock in PySCF (2 atoms): 10 s on 16 vCPUs (AMD EPYC).", "all-electron r²SCAN single points without spin in PySCF, of the pair and its atoms (2 atoms): 8 s on 16 vCPUs (AMD EPYC)."]}